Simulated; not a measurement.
{"formula": "Rb2NaAl6F21", "space_group": "C2", "property": "point defect", "of": {"defect": "Si on Al's site", "site": ["Al", "4c", 0.1867, 0.2154, 0.31]}, "method": {"name": "DD-RSH-CAM supercell at one k-point, with the atoms held where r²SCAN left them after a search in PBEsol, and corrected for its size", "program": "VASP 6.6.1, with our DFT code for the band gap and the permittivities, and pydefect 0.10.1 for the correction", "known_error": "Seventeen donors' levels were 0.19 eV from measured ones on average, but the six deeper than 0.1 eV were 0.4 off and the worst 1.7."}, "notes": ["Only the nearest neighbours are listed, so longer bonds may be left out.", "In our tests on seven alkali halides, DD-RSH-CAM's gap was within 0.45 eV of the measured one in five, and 0.8 and 1.3 eV too wide in the two fluorides. So this gap may be too wide, and levels may lie nearer one edge or both than is given.", "The remaining notes are on the crystal's structure and ground state.", "The gap of a halide in r²SCAN is typically 25 to 35% too narrow, by our tests."], "caution": "Some of these results are doubtful; see the notes after them.", "values": {"host_band_gap_eV": 14.57, "stable_charges": [1, -1], "transition_levels": [{"charges": "+1/-1", "above_valence_band_eV": 11.82, "below_conduction_band_eV": 2.76}]}, "structure": {"cell": {"a": 12.044, "b": 6.975, "c": 10.149, "beta": 113.2}, "sites": [["Rb", "4c", 0.1368, 0, 0.9067], ["Na", "2a", 0, 0.4787, 0], ["Al", "4c", 0.0635, 0.4651, 0.6909], ["Al", "4c", 0.1867, 0.2154, 0.31], ["Al", "4c", 0.1867, 0.716, 0.307], ["F", "2b", 0, 0.5127, 0.5], ["F", "4c", 0.0347, 0.6489, 0.2861], ["F", "4c", 0.0526, 0.2839, 0.3397], ["F", "4c", 0.1075, 0.2239, 0.1252], ["F", "4c", 0.1231, 0.4222, 0.8757], ["F", "4c", 0.1402, 0.717, 0.12], ["F", "4c", 0.1454, 0.9647, 0.3118], ["F", "4c", 0.1603, 0.2833, 0.6641], ["F", "4c", 0.1754, 0.6495, 0.712], ["F", "4c", 0.2308, 0.4656, 0.3133], ["F", "4c", 0.2305, 0.7045, 0.4989]], "relaxed_in": "r²SCAN", "starting_structure": "a measured one from the Crystallography Open Database"}, "ground_state": {"method": "r²SCAN", "program": "our DFT code", "energy_above_hull_meV_per_atom": 1, "magnetic_order": "none"}, "notes_on_the_results": {"notes": ["By its imaginary polar vibration the perfect crystal would distort at 0 K, and these numbers are for the undistorted form.", "Charges from +1 to −1 were calculated, in a supercell of 90 atoms whose images lie 10.1 Å apart. There, at one mean-value k-point, away from Γ, VASP relaxed 14 defect structures with PBEsol, and then, with r²SCAN, the best at each charge that the defect held. A relaxation stops, often at its first step in the second functional, once it is predicted to gain under 4 meV more in the first or 8 meV in the second, and that gain is counted. One that runs out of steps may have up to 50 meV left. The size correction (after Kumagai and Oba) uses a static permittivity taken as 4.8 to 11.6 by axis. In our DFT code's perturbation theory with r²SCAN a polar vibration is imaginary, at 26i cm⁻¹, so the crystal has no static permittivity of its own, and that vibration is taken as real and very soft. Of three sites it is on the one that is lowest at a charge of +1, by 0.03 and 0.05 eV in PBEsol. Its other charges were started only there, and on another site its levels may differ.", "VASP then ran DD-RSH-CAM on three of the defect's structures and on the perfect cell, with the atoms held. Those are the states that were stable in r²SCAN or might become so, and the hybrid hasn't tested any other charge. The valence-band top is the perfect cell's highest level, moved by r²SCAN's step from its k-point to the true top, and the gap of 14.6 eV is DD-RSH-CAM's by our DFT code. DD-RSH-CAM's share of exact exchange falls from 100% at short range to 54% at long range, which is the inverse of the crystal's electronic permittivity, and is half way between at 0.3 Å.", "As the Fermi level rises through the gap, the defect's charge goes from +1 to −1. (+1/−1) lies 11.82 eV above the valence-band top and 2.76 eV below the conduction-band bottom. It takes more than one electron at once (negative U), and there the charge 0 lies 1.01 eV higher.", "Counting from the valence-band top, the study from r²SCAN's energies, in HSE06's gap of 9.6 eV, has (+1/−1) at 7.96 eV. That puts (+1/−1) 1.61 eV below HSE06's conduction-band bottom.", "At a charge of +1, it has 6 F at 1.64 to 1.71 Å, where Al had 6 F at 1.74 to 1.82 Å. At a charge of −1, it has 3 F at 1.73 to 1.95 Å, where Al had 6 F at 1.74 to 1.82 Å (of which 3 F are now 2.16 to 2.45 Å away), and 2 F atoms have moved 0.8 to 1.1 Å away from the defect's site.", "At a charge of −1, DD-RSH-CAM leaves a force of 1.1 eV/Å, net of any in the perfect cell, on an atom, so that state might gain up to some tenths of an eV by relaxing."]}, "run_times": {"this_property": ["Our DFT code, r²SCAN DFPT permittivity and Born charges with their ground state (30 atoms, 24 k-points, further k-points of its own for the field's response): 24 s on 16 vCPUs (Intel Xeon).", "Our DFT code, RPA@r²SCAN dielectric matrix at one q-point with its ground state (30 atoms, 3 k-points, 1,635 empty bands, 150 eV screening cutoff): 1.7 min on 16 vCPUs (Intel Xeon).", "Our DFT code, DD-RSH-CAM single point (30 atoms, 15 k-points): 2.2 min on 16 vCPUs (Intel Xeon).", "Our DFT code, DD-RSH-CAM's screened stand-in single point with band energies (30 atoms, 15 k-points, bands at 1 k-point): 2.2 min on 16 vCPUs (Intel Xeon).", "Our DFT code, r²SCAN single point (30 atoms, 24 k-points): 17 s on 4 vCPUs (Intel Xeon).", "Our DFT code, HSE06 single point with band energies (30 atoms, 15 k-points, bands at 1 k-point): 96 s on 16 vCPUs (AMD EPYC).", "Our DFT code, r²SCAN single point with band energies (30 atoms, 63 k-points, bands at 4 k-points): 12 s on 16 vCPUs (AMD EPYC).", "Our DFT code, r²SCAN DFPT Γ-point phonons, permittivity and Born charges with their ground state (30 atoms, 24 k-points, further k-points of its own for the field's response): 72 s on 16 vCPUs (AMD EPYC).", "pydefect, finite-size charge corrections, 15 runs: 2 to 3 s each on 4 vCPUs, summing to 35 s.", "Its runs, timed or not, include those on the perfect crystal, and the semilocal search for the defect's structures."]}}